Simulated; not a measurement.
{"formula": "Sc4IrZnGa2", "space_group": "R-3m", "property": "surface energy and work function", "of": {"face": "(0 0 0 1)", "terminations": ["Zn, with Sc at 1.03 Å beneath it as cut", "Sc, with Ga at 0.78 Å beneath it as cut"]}, "method": {"name": "r²SCAN on a slab", "program": "dft", "known_error": "In our r²SCAN tests, work functions were 0.2 eV too low on average and up to 0.7 (37 faces of 16 crystals), and five elements' mean surface energies within 21% of measurement; compounds' are untested."}, "notes": ["The surface stress is rough: in our test on one face of a metal, it went from 0.8 to 1.9 N/m with the mesh and the thickness.", "The cut breaks 21.1 Sc–Zn (2.89 to 2.92 Å), 15.8 Sc–Sc (3.40 Å), 15.8 Zn–Ga (3.25 Å) and 10.6 Sc–Ga (2.85 Å) bonds per nm², for the two new faces together.", "The slab's two sides differ, so its energy and stress are their means, and any pair of numbers is in the order of the terminations.", "The slab is bare and stoichiometric. A learned potential (PET-OMat) chose its cut and starting positions, from which r²SCAN relaxed it, with its middle held. A reconstruction may have been missed, and no other thickness was tried.", "The values leave out spin–orbit coupling."], "structure": {"cell": {"a": 4.676, "c": 22.815}, "sites": [["Sc", "6c", 0, 0, 0.1213], ["Sc", "6c", 0, 0, 0.3722], ["Ir", "3a", 0, 0, 0], ["Zn", "3b", 0, 0, 0.5], ["Ga", "6c", 0, 0, 0.2462]], "relaxed_in": "r²SCAN", "starting_structure": "a calculated one from the Alexandria database", "slab": {"atoms": 16, "thickness_A": 15.2, "surface_cell": {"a": 4.68, "b": 4.68, "gamma": 120.0}}}, "values": {"mean_surface_energy_J_per_m2": 1.51, "work_function_eV": [4.16, 2.77], "mean_tensile_surface_stress_averaged_over_directions_N_per_m": 0.3, "outer_atoms_move_out_from_slab_middle_A": [{"Zn": -0.23}, {"Sc": -0.15}]}, "ground_state": {"method": "r²SCAN", "program": "dft", "energy_above_hull_meV_per_atom": 22, "magnetic_order": "none"}, "notes_on_the_results": {"notes": ["Another cut of this face gives 1.43 J/m²."]}, "run_times": {"this_property": ["The learned potential PET-OMat, first guess at the structure, which DFT may not use (8 atoms): 10 s on 4 vCPUs (AMD EPYC).", "The learned potential PET-OMat, screening and relaxations of candidate slabs, 3 runs (at most 112 atoms): from 28 s (1 face) to 4.5 min (15 faces) on 16 vCPUs (AMD EPYC), summing to 5.6 min.", "r²SCAN relaxation in a fixed cell, 5 runs (cell with vacuum): from 19 s (16 atoms, 64 k-points, 4 steps) to 95 s (32 atoms, 40 k-points, 8 steps) on 16 vCPUs, summing to 4.9 min.", "r²SCAN single point, 8 runs: from 26 s (16 atoms, 144 k-points, cell with vacuum) to 2.8 min (24 atoms, 84 k-points, cell with vacuum) on 16 vCPUs (Intel Xeon), summing to 13 min.", "r²SCAN single point, 2 runs (8 atoms): 88 s (1,296 k-points) and 92 s (1,372 k-points) on 4 vCPUs (Intel Xeon).", "Together these used 6.4 vCPU-hours.", "These runs were for 5 cuts of its faces together."]}}